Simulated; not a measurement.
{"formula": "K2NaLuP2", "space_group": "Ibam", "property": "electric field gradients and quadrupole couplings", "method": {"name": "r²SCAN+rVV10", "program": "dft", "known_error": "In our tests on 74 crystals, 83 quadrupole couplings of various elements lay typically 10% from the measured ones, and within 25% four times in five, though small ones can be far off."}, "notes": ["The gradients are for atoms at rest. Vzz is the tensor's principal value of largest size. A coupling is the size of eQVzz/h, for the isotope's tabulated quadrupole moment Q (Stone, IAEA, INDC(NDS)-0833, 2021).", "Spin–orbit coupling is left out, which can move the gradients at and beside Lu. In our tests it moved some heavy elements' by next to nothing, and Bi's in Bi₂Se₃ by over half.", "The remaining notes are on the crystal's structure and ground state.", "The gap in r²SCAN+rVV10 is typically 20 to 30% too narrow, by our tests."], "caution": "Some of these results are doubtful; see the notes after them.", "values": {"sites": {"K": {"Vzz_1e21_V_per_m2": -0.74, "asymmetry": 0.42, "isotope": "39K", "quadrupole_coupling_size_MHz": 1.08, "highest_NQR_line_MHz": 0.557}, "Na": {"Vzz_1e21_V_per_m2": 0.88, "asymmetry": 0.98, "isotope": "23Na", "quadrupole_coupling_size_MHz": 2.22, "highest_NQR_line_MHz": 1.27}, "Lu": {"Vzz_1e21_V_per_m2": -13.9, "asymmetry": 0.46, "isotope": "175Lu", "quadrupole_coupling_size_MHz": 1176, "highest_NQR_line_MHz": 247}, "P": {"Vzz_1e21_V_per_m2": 2.93, "asymmetry": 0.16}}}, "structure": {"cell": {"a": 6.813, "b": 14.737, "c": 6.783}, "sites": [["K", "8j", 0.2081, 0.1827, 0], ["Na", "4a", 0, 0, 0.25], ["Lu", "4b", 0.5, 0, 0.25], ["P", "8j", 0.22, 0.4032, 0]], "relaxed_in": "r²SCAN+rVV10", "starting_structure": "a guess, made by putting other elements into another crystal's structure, and relaxing or resizing it with learned potentials"}, "ground_state": {"method": "r²SCAN+rVV10", "program": "dft", "energy_above_hull_meV_per_atom": 1, "magnetic_order": "none"}, "notes_on_the_results": {"notes": ["Where the asymmetry is near 1, Vzz's sign and axis say little."]}, "run_times": {"this_property": ["r²SCAN+rVV10 single point with electric field gradients (12 atoms, 128 k-points): 37 s on 4 vCPUs (Intel Xeon)."]}}